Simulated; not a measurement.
{"formula": "FeCr2SeS3", "space_group": "Cm", "property": "a calculation that gave no result", "of": {"calculation": "a switching path"}, "method": {"name": "a switching path, for the crystal as relaxed in r²SCAN", "program": "The DFT code for the ground state"}, "notes": ["The remaining notes are on the crystal's structure and ground state.", "r²SCAN's large moments can open a gap in a chalcogenide or pnictide of Fe, Co or Ni that is really a metal, as FeSe is, though a real gap may also be over twice as wide.", "r²SCAN can choose the wrong magnetic order, or give one to a crystal that really has none."], "caution": "The crystal's structure or ground state is in some doubt; see the notes after the results.", "structure": {"cell": {"a": 13.219, "b": 3.511, "c": 6.106, "beta": 119.39}, "sites": [["Fe", "2a", 0, 0, 0], ["Cr", "2a", 0.2519, 0, 0.2832], ["Cr", "2a", 0.7305, 0, 0.7312], ["Se", "2a", 0.365, 0, 0.0497], ["S", "2a", 0.1245, 0, 0.4559], ["S", "2a", 0.6291, 0, 0.9757], ["S", "2a", 0.8585, 0, 0.5576]], "relaxed_in": "r²SCAN", "starting_structure": "a calculated one from the Alexandria database"}, "ground_state": {"method": "r²SCAN", "program": "dft", "energy_above_hull_meV_per_atom": 33, "magnetic_order": "ferrimagnetic", "kind_of_order_is_decided_in_this_method": false}, "notes_on_the_results": {"notes": ["The polarisation would be the change from a reference, a non-polar structure halfway to the reversed crystal, and each one that DFT was given couldn't be relaxed, or changed too far as it relaxed. The search found only far references, which take a large shear, or a shift of over 1.2 Å for some atom or 0.56 Å as a root mean square. A real crystal may well not switch by so long a route. In r²SCAN the crystal's own gap is only 0.07 eV, under our limit of 0.15 eV, below which a Berry phase may not be converged.", "The remaining notes are on the crystal's structure and ground state.", "Another structure of this formula, one from the Materials Project in space group Imm2, lies 31 meV per atom below the crystal.", "The magnetic order is undecided, since the lowest states are too close to rank with confidence.", "The gap depends on the order: in r²SCAN and on the same k-points, another state, with opposed spins and no net moment, has a gap of 0.50 eV."]}, "run_times": {"this_calculation": ["The learned potential PET-OMat, screening of polarisation-switching paths (7 atoms, 2 paths): 16 s on 4 vCPUs (AMD EPYC).", "r²SCAN relaxation, 6 runs (7 atoms, spin-polarised): from 28 s (336 k-points, 7 steps) to 6.0 min (324 k-points, 22 steps) on 16 vCPUs, summing to 11 min.", "Together these used 3.0 vCPU-hours."]}}